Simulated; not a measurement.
{"formula": "Cu2MgSnTe4", "space_group": "I-4", "property": "point defect", "of": {"defect": "interstitial H"}, "method": {"name": "HSE06 supercell at one k-point, with the atoms held where r²SCAN+rVV10 left them after a search in PBEsol, and corrected for its size", "program": "VASP 6.6.1, with our DFT code for the band gap and the permittivities, and pydefect 0.10.1 for the correction", "known_error": "Hydrogen's levels were 0.09 eV from measured ones on average in eight semiconductors."}, "notes": ["Charges from +1 to −1 were calculated, in a supercell of 48 atoms whose images lie 11.6 Å apart. There, at one mean-value k-point, away from Γ, VASP relaxed eleven defect structures with PBEsol, and then, with r²SCAN+rVV10, the best at each charge that the defect held. A relaxation stops, often at its first step in the second functional, once it is predicted to gain under 4 meV more in the first or 8 meV in the second, and that gain is counted. One that runs out of steps may have up to 50 meV left. The size correction (after Kumagai and Oba) uses a static permittivity of 11.8 to 12.0 by axis, from our DFT code's perturbation theory with r²SCAN. That functional gives this crystal a direct gap of only 0.30 eV, so the permittivity is a rough one, from a coarse k-mesh that avoids the points of high symmetry.", "Only its likeliest places were calculated, so a lower one may have been missed. Only the nearest neighbours are listed, so longer bonds may be left out.", "A shallow level's depth isn't the hybrid's own, since the model takes its mass and permittivity from the study in r²SCAN.", "The remaining notes are on the crystal's structure and ground state.", "The ground state's two gaps alone don't show whether spin–orbit coupling has inverted the bands.", "r²SCAN+rVV10 puts Cu's and Ag's filled d levels too high, so such a compound's gap is typically 0.6 to 1.1 eV too narrow, and can close.", "With spin–orbit coupling a gap in r²SCAN+rVV10 is usually too narrow, unless the bands are inverted, so it needn't be nearer the real one than the gap without."], "structure": {"cell": {"a": 6.178, "c": 12.358}, "sites": [["Cu", "2a", 0, 0, 0], ["Cu", "2c", 0, 0.5, 0.25], ["Mg", "2b", 0, 0, 0.5], ["Sn", "2d", 0, 0.5, 0.75], ["Te", "8g", 0.2196, 0.2509, 0.1233]], "relaxed_in": "r²SCAN+rVV10", "starting_structure": "a calculated one from the Open Quantum Materials Database"}, "values": {"host_band_gap_eV": 0.71, "stable_charges": [1, 0], "transition_levels": [{"charges": "+1/0", "above_valence_band_eV": 0.69, "below_conduction_band_eV": 0.02, "kind": "shallow donor"}]}, "ground_state": {"method": "r²SCAN+rVV10", "program": "our DFT code", "energy_above_hull_meV_per_atom": 30, "magnetic_order": "none"}, "notes_on_the_results": {"notes": ["VASP then ran HSE06 on three of the defect's structures and on the perfect cell, with the atoms held. Those are the states that were stable in r²SCAN or might become so, and the hybrid hasn't tested any other charge. The valence-band top is the perfect cell's highest level, moved by r²SCAN's step from its k-point to the true top, and the gap of 0.7 eV is HSE06's by our DFT code. These values leave out spin–orbit coupling, which narrows the ground state's gap by 0.15 eV.", "As the Fermi level rises through the gap, the defect's charge goes from +1 to 0. (+1/0) is shallow: no deeper state of its electron was found, and a hydrogen-like model with a calculated band mass of 0.23 free-electron masses binds it by roughly 0.022 eV. No negative state was found to be stable in the gap (though the crossing (+1/−1) lies only 0.13 eV inside the conduction band).", "Counting from the valence-band top, the study from r²SCAN+rVV10's energies, in the same gap, has (+1/0) shallow, about 0.022 eV from the conduction-band bottom by a hydrogen-like model.", "At a charge of +1, it has 1 Cu at 1.71 Å and 1 Te at 1.78 Å."]}, "run_times": {"this_property": ["Our DFT code, r²SCAN single point, 2 runs (8 atoms): 8 s (36 k-points) and 13 s (144 k-points) on 4 vCPUs (AMD EPYC).", "Our DFT code, r²SCAN single point with band energies, 3 runs (8 atoms, 5×5×5 k-mesh): from 11 s (bands at 3 k-points) to 29 s (bands at 80 k-points) on 4 vCPUs (AMD EPYC), summing to 53 s.", "Our DFT code, HSE06 single point with band energies, 2 runs (8 atoms, 75 k-points): 70 s (bands at 3 k-points) and 91 s (bands at 2 k-points) on 16 vCPUs.", "Our DFT code, HSE06 single point (8 atoms, 75 k-points): 54 s on 16 vCPUs (Intel Xeon).", "Our DFT code, r²SCAN single point with band energies (8 atoms, 75 k-points, bands at 4 k-points): 14 s on 4 vCPUs (Intel Xeon).", "Our DFT code, r²SCAN DFPT permittivity and Born charges with their ground state (8 atoms, 32 k-points): 14 min on 4 vCPUs (Intel Xeon).", "Our DFT code, r²SCAN DFPT Γ-point phonons with their ground state (8 atoms, 32 k-points): 14 min on 16 vCPUs (Intel Xeon).", "pydefect, finite-size charge corrections, 13 runs: 2 s each on 4 vCPUs, summing to 26 s.", "Its runs, timed or not, include those on the perfect crystal, and the semilocal search for the defect's structures."]}}